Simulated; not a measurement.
{"formula": "Ti3Ni2Al", "space_group": "Pmc2_1", "property": "orbital make-up of the electronic states", "method": {"name": "r²SCAN, with Löwdin's projections of the states", "program": "our DFT code", "known_error": "In our tests on 61 crystals, our DFT code and VASP agreed within 0.05 eV on a centre and 1 point on a share nine times in ten, but another choice of orbitals often changes a share by 10 to 60% of itself, and typically moves a centre by 0.1 eV, or by 0.3 for an early metal's d and 0.7 for a metal's p."}, "notes": ["Our DFT code projects the states on free atoms' orbitals, made orthogonal by Löwdin's method, and our own script averages over energy, so counts and shares are approximate.", "A shell's centre is the mean energy of the middle 80% of its filled states, over all its element's atoms, and its marks are the means around their 10% and 90% points. Its count includes its share of the bonds, so a formally empty shell has one too.", "Energies are from the Fermi level, and states are counted down to −12 eV, or −17 for Ti 3d and Al 3p. A shell may have gaps between its marks, so its centre is a mean and needn't be a level. Weight in a distant band can pull a mark far out, and the centre too.", "Densities of states are of both spins, and are converged to about 5%, except beside narrow peaks and in dips. Those at the Fermi level are averaged over about 0.1 eV, so beside a steep edge they take in its tail.", "The rest of the states lies in shells that aren't named, such as most elements' outer s, or in no orbital, as between the atoms. Most metals' empty p shells aren't projected on, so their neighbours' counts and shares take in part of that weight."], "caution": "The crystal's structure or ground state is in some doubt; see the notes after the results.", "values": {"filled_shells": {"Ti 3d": {"electrons_per_atom": 3.0, "centre_eV": -1.89, "lower_mark_eV": -3.8, "upper_mark_eV": -0.3}, "Ni 3d": {"electrons_per_atom": 8.8, "centre_eV": -2.65, "lower_mark_eV": -3.5, "upper_mark_eV": -1.6}, "Al 3p": {"electrons_per_atom": 2.6, "centre_eV": -3.35, "lower_mark_eV": -6.2, "upper_mark_eV": -0.8}}, "states_at_the_fermi_level_per_eV_per_atom": 0.59, "mean_states_per_eV_per_atom_in_ranges_from_the_fermi_level": {"−1.5 to 0 eV": 0.81, "−0.3 to 0 eV": 0.81, "0 to 0.3 eV": 0.58, "0 to 1.5 eV": 0.95}, "shares_at_the_fermi_level_percent": {"Ti 3d": 69, "Ni 3d": 15, "Al 3p": 5, "the rest": 11}, "states_at_the_fermi_level_per_eV_per_atom_of_its_element": {"Ti 3d": 0.82, "Ni 3d": 0.26, "Al 3p": 0.16}}, "structure": {"cell": {"a": 4.273, "b": 7.247, "c": 5.618}, "sites": [["Ti", "2a", 0, 0.0581, 0], ["Ti", "2a", 0, 0.3365, 0.3371], ["Ti", "2b", 0.5, 0.1719, 0.6784], ["Ni", "2a", 0, 0.337, 0.7649], ["Ni", "2b", 0.5, 0.1551, 0.2629], ["Al", "2b", 0.5, 0.4519, 0.0347]], "relaxed_in": "r²SCAN", "starting_structure": "a calculated one from the Alexandria database"}, "ground_state": {"method": "r²SCAN", "program": "our DFT code", "energy_above_hull_meV_per_atom": 87, "magnetic_order": "antiferromagnetic"}, "notes_on_the_results": {"notes": ["Within 1.5 eV of the Fermi level the density of states, per eV and atom and averaged over about 0.1 eV, is highest (1.38) at the upper end of that range. Within 1.5 eV of the Fermi level it is lowest (0.52) at +0.10 eV.", "The remaining notes are on the crystal's structure and ground state.", "Only some starts reach its moments, and DFT often gives such a metal moments that the real one lacks, so this one's may not be real."]}, "run_times": {"this_property": ["Our DFT code, r²SCAN single point with density of states (24 atoms, 6×6×6 k-mesh, 11×11×11 k-mesh for the density of states, spin-polarised): 6.6 min on 16 vCPUs (AMD EPYC)."]}}